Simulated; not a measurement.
{"formula": "YbO2", "space_group": "C2/m", "property": "refractive index and optical absorption", "method": {"name": "r²SCAN by independent particles, moved to HSE06's gap, without excitons, local fields, phonons or spin–orbit coupling", "program": "dft", "known_error": "We have no test on compounds of ytterbium, and in our tests on 54 other crystals with direct gaps over 1.2 eV, it missed the refractive index measured below the gap by 3% on average."}, "notes": ["Spin–orbit coupling, which is left out, splits a partly filled f shell, and may change the gap and this spectrum markedly.", "The onsets share the error of HSE06's gap. We have no test on such magnets, and in our tests on 44 magnetic insulators of 3d metals HSE06 missed the measured gap by 0.7 eV on average.", "The remaining notes are on the crystal's structure and ground state.", "r²SCAN binds trivalent Yb too weakly, by about 0.6 eV for each Yb atom beyond its usual error, and divalent YbCl₂ by 0.4, in our tests against measurement. It also puts Yb's filled 4f levels too high, which narrows the gap of a compound of divalent Yb or closes it.", "Beside the open 4f shell of trivalent Ce, Eu or Yb, the gap in r²SCAN usually opens at the 4f levels, and was 4 to 8 times too narrow in our tests on five oxides.", "With spin–orbit coupling a gap in r²SCAN is usually too narrow, so it needn't be nearer the real one than the gap without.", "r²SCAN can choose the wrong magnetic order, or give one to a crystal that really has none."], "caution": "Some of these results are doubtful; see the notes after them.", "structure": {"cell": {"a": 6.429, "b": 3.75, "c": 6.128, "beta": 97.87}, "sites": [["Yb", "4i", 0.1964, 0, 0.2285], ["O", "4i", 0.1483, 0, 0.8562], ["O", "4i", 0.4135, 0, 0.5678]], "relaxed_in": "r²SCAN", "starting_structure": "a guess, made by putting other elements into another crystal's structure, and relaxing or resizing it with learned potentials"}, "values": {"refractive_index_at_long_wavelengths": 1.93, "electronic_permittivity": 3.71, "refractive_index_at_589_nm": 1.96, "refractive_index_at_589_nm_by_polarisation": {"along b": 1.9, "at 34° from c": 1.94, "at 26° from a": 2.03}, "birefringence_at_long_wavelengths": 0.129, "birefringence_at_589_nm": 0.136, "abbe_number": 39, "onset_of_direct_absorption_at_1_per_μm_eV": 4.52, "onset_above_band_gap_eV": 0.06, "onset_of_direct_absorption_at_10_per_μm_eV": 4.69, "direct_absorption_at_589_nm_per_μm": 0, "efficiency_of_an_ideal_solar_cell_0.5_μm_thick_by_direct_absorption_percent": 0.0}, "ground_state": {"method": "r²SCAN", "program": "dft", "energy_above_hull_meV_per_atom": 21, "magnetic_order": "antiferromagnetic"}, "notes_on_the_results": {"notes": ["The shift to HSE06's gap, of 3.65 eV, is probably set by d or f levels. It would then be false for the other transitions, and this spectrum far from the real one.", "Every transition is moved up by 3.65 eV, which makes the least direct gap 4.52 eV, as in HSE06. The band gap in HSE06 is 4.46 eV, and without phonons nothing is absorbed between the two.", "The transition across r²SCAN's least direct gap is forbidden or nearly so: its Kane energy 2|p|²/m is under 0.01 eV. No transition at that point up to 3.0 eV higher has a mean Kane energy of 1 eV.", "Some polarisation reaches 1 per μm at 4.52 eV, and at 4.64 eV all of them do, a spread of 0.13 eV. The first polarisation lies at 15° from c and the last at 29° from a, 84° apart.", "Up to 12 eV, the mean ε₂, smoothed by 0.1 eV, has 5 peaks, of which the lowest in energy and the most prominent are 3.4 at 5.2 eV, 0.73 at 7.4 eV, 3.0 at 10.4 eV and 3.3 at 11.0 eV.", "The shift exceeds the gap that it corrects, so the strength of the absorption near the edge is uncertain. Where that absorption is strong, the index is uncertain too, even at long wavelengths. In a magnet one shift for all transitions is crude, and those within an ion's own shell, which colour many such crystals, are missing. Local fields, which are strong in a molecule or a molecular ion, would lower the index most along its bonds, and can halve the birefringence. r²SCAN misplaces the f levels of Yb, so the transitions from or to them are unreliable.", "The remaining notes are on the crystal's structure and ground state.", "Learned potentials relaxed some other structures of this formula and put them higher, and DFT didn't calculate them, so one may still be lower."]}, "run_times": {"this_property": ["HSE06 single point with band energies (12 atoms, 60 k-points, bands at 5 k-points, spin-polarised): 5.6 min on 16 vCPUs (Intel Xeon).", "r²SCAN single point with independent-particle optics, 2 runs (12 atoms, 270 k-points, spin-polarised): 44 s (1 k-point for the optics, 36 empty bands) and 9.3 min (54 empty bands, k·p interpolation between the k-points) on 16 vCPUs (Intel Xeon).", "Together these used 4.2 vCPU-hours."]}}